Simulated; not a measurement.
{"material": "amorphous Zr₀.₉Si₀.₁O₂ on Ga₂AsP", "family": "amorphous insulators on silicon, germanium and other cubic channels", "design": {"channel": "Ga2AsP", "host": "Zr", "guest": "Si", "share": 0.1, "nitrogen": 0}, "what": "band alignment of amorphous Zr₀.₉Si₀.₁O₂ and Ga₂AsP(001), as the mean of 10 stacks", "method": "A stack is periodic, with two abrupt interfaces on Ga₂AsP(001), and has no native oxide, interlayer, hydrogen or fixed charge. Both of the channel's faces end in Ga. The insulator has just enough extra anions to take the electrons of the faces' cut bonds. The channel is an unstrained, ordered cell of eight atoms, and not a random alloy. The insulator was melted and quenched between the faces by the learned potential PET-MAD, with every mass set to 25 u, under restraints that keep the channel whole, its back bonds free of anions, the anions apart and the film unpolarised. Then r²SCAN relaxed it for up to about eight steps at one k-point, with the channel's inner planes held, and lined up the two sides by the potentials at their atoms. The insulator's edges are medians over 6 cells of the glass alone, which PET-MAD quenched and r²SCAN relaxed. They are from PBE0 with 1/ε∞ of exact exchange, in one snapshot of PET-MAD's zero-point and 300 K vibrations. The channel's edges are HSE06's at r²SCAN's lattice, with the valence edge raised as spin–orbit coupling raises r²SCAN's. The code is our DFT code, but for the channel's lattice and spin–orbit shift and the glass's ε∞, which are VASP's. The optical permittivity is from r²SCAN in VASP.", "check_against_measurements": {"summary": "This method failed its check, against internal photoemission from one group on 12 channels and photoemission from seven groups on silicon. Between channels, a change in the insulator's conduction edge over the channel's valence edge was 0.68 eV off (root mean square), where 0.5 was allowed and predicting no change gives 0.70. A change of insulator was 0.69 eV off for electrons, against 0.64, and 0.87 for holes, against 0.92. Without silica, both were about twice as far off as predicting no change. Against internal photoemission, the conduction edges of insulators other than silica lay 0.5 eV too low on silicon, on average, and 0.5 eV too high on germanium. Barriers for holes were 0.7 eV too high on average, and Al₂O₃'s and HfO₂'s on silicon 0.9 to 2.3 eV too high. Nine of the alloy channels weren't compared, SiGe among them. The channel's gap, which the barrier for electrons subtracts, is unchecked, as are the density, the permittivity and the bonds.", "properties": {}}, "caveats": ["The potential feels no long-range field, and it sets where the ions near the interface end up, and so the interface's dipole. Melting eight pairs again in r²SCAN moved their mean barriers by up to 0.7 eV, and the standard errors leave that out.", "A stack has a gap if r²SCAN gives it over 0.3 eV at its one k-point. The others are averaged in, and the mean is unsound if they are the majority.", "By our own rule, a cell is partly crystallised if its cations' strongest Bragg peak is over half a perfect crystal's. Glassy ones have 0.15 to 0.4 of it, and some lie between.", "The hybrid's gaps of these glasses can miss those of real films by about 2 eV either way. Silica's is 9.9 eV against a measured 8.9 (Afanas'ev and Stesmans, 2000)."], "percent_of_stacks_with_a_gap": 100.0, "channel_gap_ev": 1.815, "values": {"electron_barrier_ev": 1.263, "hole_barrier_ev": 2.621, "insulator_gap_ev": 5.698, "density_g_cm3": 4.915, "optical_permittivity": 4.237}, "standard_errors_of_sampling": {"electron_barrier_ev": 0.08, "hole_barrier_ev": 0.084, "insulator_gap_ev": 0.062, "density_g_cm3": 0.052, "optical_permittivity": 0.05}, "standard_deviation_between_stacks_ev": 0.205, "with_the_glass_edges_from": {"r2scan": {"electron_barrier_ev": 0.829, "hole_barrier_ev": 1.669}, "hse06": {"electron_barrier_ev": 1.196, "hole_barrier_ev": 2.388}, "dielectric_dependent_pbe0_at_rest": {"electron_barrier_ev": 1.521, "hole_barrier_ev": 2.712}}, "partly_crystallised_but_counted_with_the_rest": {"stacks": "0 of 10", "cells_of_the_glass": "0 of 6"}, "definitions": "The barrier for holes is the channel's valence edge less the insulator's, and that for electrons is the insulator's conduction edge less the channel's. By our own rule, the glass's valence edge passes over one filled level for every 20 anions, which in oxides usually puts it 0.2 to 0.7 eV under the highest, and with nitrogen can put it further. Its conduction edge passes over up to as many empty levels that are spread over fewer than ten atoms.", "run_times": ["r²SCAN and HSE06 on the channel's crystal in our DFT code (8 atoms): 49 s on 16 vCPUs (AMD EPYC).", "melt, quench and vibrations of the glass with PET-MAD, 6 runs (99 atoms): 1,009 to 1,249 s each on 4 vCPUs (Intel Xeon).", "r²SCAN relaxation of the glass in our DFT code, 6 runs (99 atoms): 98 to 351 s each on 16 vCPUs (AMD EPYC, Intel Xeon).", "levels of the glass in our DFT code, once with HSE06 and twice with dielectric-dependent PBE0, 6 runs (99 atoms): 183 to 368 s each on 16 vCPUs (AMD EPYC).", "melt and quench of the insulator on the channel with PET-MAD, 10 runs (220 atoms): 783 to 2,062 s each on 16 vCPUs (AMD EPYC, Intel Xeon).", "r²SCAN relaxation of the stack in our DFT code, 10 runs (220 atoms): 161 to 301 s each on 16 vCPUs (AMD EPYC)."]}